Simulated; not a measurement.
{"formula": "ZrTaO4", "space_group": "I4_1md", "property": "refractive index and optical absorption", "method": {"name": "r²SCAN by independent particles, moved to HSE06's gap, without excitons, local fields, phonons or spin–orbit coupling", "program": "dft", "known_error": "In our test on PbTe, whose gap spin–orbit coupling nearly closes, this method falsely made it a solar cell of 28% efficiency."}, "notes": ["Spin–orbit coupling, which is left out, may change the gap and this spectrum.", "The onsets share the error of HSE06's gap. We have no test on such magnets, and in our tests on 44 magnetic insulators of 3d metals HSE06 missed the measured gap by 0.7 eV on average.", "The remaining notes are on the crystal's structure and ground state.", "The ground state's two gaps alone don't show whether spin–orbit coupling has inverted the bands.", "r²SCAN can choose the wrong magnetic order, or give one to a crystal that really has none."], "caution": "Some of these results are doubtful; see the notes after them.", "values": {"refractive_index_at_long_wavelengths": 4.24, "electronic_permittivity": 18.0, "refractive_index_at_589_nm": 1.09, "refractive_index_at_589_nm_by_polarisation": {"across c": 0.92, "along c": 1.42}, "birefringence_at_long_wavelengths": 1.222, "birefringence_at_589_nm": 0.638, "abbe_number": null, "onset_of_direct_absorption_at_1_per_μm_eV": 0.83, "onset_above_band_gap_eV": 0.01, "onset_of_direct_absorption_at_10_per_μm_eV": 0.97, "direct_absorption_at_589_nm_per_μm": 39, "efficiency_of_an_ideal_solar_cell_0.5_μm_thick_by_direct_absorption_percent": 26.1}, "structure": {"cell": {"a": 6.875, "c": 6.262}, "sites": [["Zr", "4a", 0, 0, 0], ["Ta", "4a", 0, 0, 0.4962], ["O", "8b", 0, 0.292, 0.5167], ["O", "8b", 0, 0.3025, 0.991]], "relaxed_in": "r²SCAN", "starting_structure": "a calculated one from the Alexandria database"}, "ground_state": {"method": "r²SCAN", "program": "dft", "energy_above_hull_meV_per_atom": 114, "magnetic_order": "antiferromagnetic"}, "notes_on_the_results": {"notes": ["Spin–orbit coupling takes much of r²SCAN's gap, so this spectrum, which lacks it, may be far from the real one.", "Every transition is moved up by 0.64 eV, which makes the least direct gap 0.83 eV, as in HSE06. That is also its band gap, to within 0.02 eV.", "The transition across r²SCAN's least direct gap is weak: its Kane energy 2|p|²/m is 0.06 eV, as a mean over polarisations (0.09 across c and 0.00 along c). No transition at that point up to 3.0 eV higher has a mean Kane energy of 1 eV.", "The polarisations' onsets lie close together: their spread, from where one reaches 1 per μm to where all do, is 0.06 eV.", "Up to 8 eV, the mean ε₂, smoothed, has peaks of 49 at 1.2 eV and 5.8 at 7.0 eV.", "Light of 589 nm lies above the direct gap, so the index there is the real part of a complex one, which we haven't tested and which can change fast with the wavelength. The mean index doesn't rise from 656 nm to 486, where it is 1.14 and 1.09, so it has no Abbe number.", "Sunlight (AM1.5G) offers 53.1 mA/cm² above the band gap of 0.82 eV, of which a film 500 nm thick on a mirror, with no reflection at its front, absorbs 52.5. With only the radiative loss of a perfect absorber with that gap, a film's efficiency would be 26.1%. That is as uncertain as the absorption near the edge.", "The shift exceeds the gap that it corrects, so the strength of the absorption near the edge is uncertain. Where that absorption is strong, the index is uncertain too, even at long wavelengths. In a magnet one shift for all transitions is crude, and those within an ion's own shell, which colour many such crystals, are missing. Its magnetic order, with its orbitals, has less symmetry than the given structure, and so adds to any difference between polarisations. Domains, or warmth, would average that part out.", "The order of its spins splits polarisations that the given structure makes alike, so the spread of the onsets is unsure, and the birefringence may owe something to that order.", "HSE06 can hold up moments and open a false gap in a compound of a 4d or 5d metal that is really a metal, as many ruthenates and molybdates are.", "The remaining notes are on the crystal's structure and ground state.", "In its magnetic order, a distortion strains the crystal by up to 0.3% and shifts atoms by up to 0.07 Å, which is averaged out in the structure that is given.", "In r²SCAN, a gap as narrow as this crystal's is often half the real one, or less."]}, "run_times": {"this_property": ["HSE06 single point with band energies, 2 runs (24 atoms, 30 k-points, spin-polarised): 1.8 min (bands at 9 k-points) and 2.2 min (bands at 12 k-points) on 16 vCPUs (AMD EPYC).", "PBEsol+U single point, 2 runs (24 atoms, 16 k-points, spin-polarised): 11 to 14 s each on 4 vCPUs (AMD EPYC).", "PBEsol+U search for the lowest filling of the orbitals (24 atoms, 16 k-points, spin-polarised, light settings): 75 s on 4 vCPUs (AMD EPYC).", "HSE06 single point with band energies (24 atoms, 30 k-points, bands at 12 k-points, spin-polarised): 12 min on 16 vCPUs (AMD EPYC).", "r²SCAN single point with independent-particle optics, 2 runs (24 atoms, 288 k-points, spin-polarised): 2.8 min (1 k-point for the optics, 68 empty bands) and 72 min (107 empty bands) on 16 vCPUs (AMD EPYC).", "Together these used 24 vCPU-hours."]}}